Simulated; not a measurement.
{"property": "binding energies and charge levels of a defect pair", "host": "In₀.₅Ga₀.₅As, with In and Ga in alternate (001) planes (the real alloy is mostly random)", "formula": "InGaAs2", "space_group": "P-4m2", "defect": "C on a site of As next to Sn on a site of In", "symbol": "C_As–Sn_In", "method": "The defects' values and the gaps are calculated by DFT, and not measured. The main ones are the hybrid HSE06's, with r²SCAN's beside them where those were obtained. The program is the DFT code, a plane-wave PAW code, at 420 eV, with one mean-value k-point in each supercell. In every functional the cell is held at r²SCAN's lattice, and the host's sites and the distances between them are r²SCAN's. At each charge r²SCAN relaxed many starts in the small cell (sites, bonds made or broken, spins and random moves), and the best of those in the main cell. HSE06 then relaxed the best few at the charges that might be stable, with further starts where a carrier might settle on one atom. In the main cell the lowest states' energies add r²SCAN's change from that k-point to a 2×2×2 mesh. Charged cells have Kumagai and Oba's correction (Phys. Rev. B 89, 195205), by our own code, with the static permittivity. Band edges are the perfect crystal's in the same functional, a hybrid's from a coarse mesh plus r²SCAN's change to a fine one, and they aren't shifted to the measured gap. As a check of the size, r²SCAN's lowest structures were relaxed again in the large cell. There is no spin–orbit coupling, dispersion term or vibrational energy. Each run's spin is collinear and fixed. Open shells with no net spin were tried only on dangling bonds in a covalent crystal, or where some moments had turned over by themselves. Holes on separate anions were mostly tried only with parallel spins, so their net spin is undecided.", "known_error": "Against 60 measured levels of pairs, most of them in Si and none a deep one in an oxide, this method's HSE06 missed by 0.09 eV on average and by at most 0.42, so close levels or spins may be in the wrong order, and 14 of the 60 came out metastable or at or beyond a band's edge. Against 18 measured binding energies HSE06 missed by 0.21 eV on average and by at most 0.74, nearly always binding too strongly. Other functionals' values weren't checked against measurements. Levels in wide-gap oxides and nitrides are probably less sure, since they move with the share of exact exchange. The large cell moved about 95% of r²SCAN's levels and bindings by 0.09 eV or less, though it tends to move a layered host's further. Searching 61 defects again, with three times the random moves, found a lower state in HSE06 for 5 of them, by 0.2 to 0.5 eV, and at 7 of 183 stable charges.", "definitions": "The two parts are nearest neighbours of their kinds of site, and an interstitial lies beside its partner or on an atom beside it. A binding energy is the separate parts' energy less the pair's, so it's positive where they attract. At a fixed charge the parts share it in the cheapest way that their counted states allow, which may leave a hole (h⁺) or an electron (e⁻) to the crystal. At a given Fermi level each has its own stable charge, and electrons come and go at that level. A neutral defect is the lowest of its neutral state and its charged ones with their carriers given to the crystal, at the band's edge or self-trapped. Each charge has the lowest sites, shape and spin that were found for it, so a level may join states on unlike sites. Levels are thermodynamic. Stable charges, structures and unlabelled values are HSE06's. A level at or just beyond an edge is of a localised state, and may lie inside the real gap, above all where HSE06's is too narrow. Another functional's values are for the same charges, from its own valence band, and may lie outside its own gap. They're left out where no such state was obtained in it, or its lowest isn't counted. A state isn't counted if a carrier has over 30% of its weight spread on the far half of the atoms, so shallow, hydrogen-like levels are missing, and such a donor or acceptor shows as charged across the gap. Nor is one in which the host breaks down at an extreme charge, by joining its anions with more holes than the parts bring or by further atoms leaving their sites, though most that have a milder charge's shape do count, as do most pairs with v_O at +2. Such states weren't searched in full. A state's energy is its cell's less the perfect cell's, with its electrons exchanged at the valence band's top and no reservoir for its atoms. Its nearest atoms are in Å from its middle. An atom's moment is the spin in its share of the cell, which can be a neighbour's dangling bond's. A small v is a vacancy.", "notes_with_values_in_HSE06_unless_they_name_another_method": [], "band_gap_eV": {"HSE06": 0.63, "r2SCAN": 0.29}, "binding_energies": {"at_fixed_charge": [{"reaction": "C_As(-1) + Sn_In(+1) → C_As–Sn_In(0)", "binding_eV": {"HSE06": 0.31, "r2SCAN": 0.3, "r2SCAN_in_the_large_cell": 0.3}}], "by_fermi_level_in_HSE06": [{"fermi_level": "the valence band's top", "reaction": "C_As(-1) + Sn_In(+1) → C_As–Sn_In(0)", "binding_eV": {"HSE06": 0.31}}, {"fermi_level": "mid-gap", "reaction": "C_As(-1) + Sn_In(+1) → C_As–Sn_In(0)", "binding_eV": {"HSE06": 0.31}}, {"fermi_level": "the conduction band's bottom", "reaction": "C_As(-1) + Sn_In(+1) → C_As–Sn_In(0)", "binding_eV": {"HSE06": 0.31}}], "between_neutral_defects_in_HSE06": {"binding_eV": {"HSE06": 0.94}, "with_their_carriers_in_the_crystal": ["C_As(-1)", "Sn_In(+1)"]}, "further_apart_in_r2SCAN": {"charge": 0, "about": "Some pairings beyond nearest neighbours, on the nearest pair's kinds of site, each relaxed once at its spin, with no search. A negative energy means that it's bound more strongly.", "pairings": [{"sites_apart_Å": 4.8, "energy_above_the_nearest_pair_eV": {"r2SCAN": 0.05}}, {"sites_apart_Å": 4.91, "energy_above_the_nearest_pair_eV": {"r2SCAN": 0.04}}]}}, "stable_charges_in_HSE06": [0], "charge_transition_levels": [], "parts_alone": {"C_As": {"stable_charges_in_HSE06": [-1], "charge_transition_levels": []}, "Sn_In": {"stable_charges_in_HSE06": [1], "charge_transition_levels": []}}, "states": [{"method": "HSE06, with r²SCAN's change to the finer mesh in its energy", "charge": 0, "stable_for_fermi_levels_eV": [0.0, 0.63], "net_spin_μB": 0, "structure": "One C lies on a 4-fold site of As, with 2 Ga at 2.07 to 2.08 Å, 1 Sn at 2.21 Å and 1 In at 2.26 Å. One Sn lies 0.35 Å from a 4-fold site of In, with 1 C at 2.21 Å and 3 As at 2.65 to 2.67 Å. Those two atoms are 2.21 Å apart.", "energy_eV": {"HSE06": 4182.848}, "of_which_Kumagai_Oba_correction_eV": 0, "nearest_atoms": ["C 0.00 -0.88 0.67", "Sn 0.00 0.88 -0.67", "Ga 1.72 -0.91 1.83", "Ga -1.72 -0.91 1.83", "In 0.00 -2.71 -0.66", "As 0.00 3.15 0.69", "As 2.02 1.10 -2.40", "As -2.02 1.10 -2.40"]}], "search": {"charges_tried": [-2, -1, 0, 1, 2], "r2SCAN_relaxations_in_the_small_cell": 282, "r2SCAN_relaxations_in_the_main_cell": 15, "HSE06_relaxations": 1}, "host_crystal": {"lattice": "relaxed in r²SCAN", "primitive_cell_Å": ["4.1527 0.0000 0.0000", "0.0000 4.1527 0.0000", "0.0000 0.0000 5.9236"], "atoms_Å": ["In 0.0000 0.0000 0.0000", "Ga 2.0764 2.0764 2.9618", "As 0.0000 2.0764 1.5987", "As 2.0764 0.0000 4.3249"], "static_permittivity_in_r2SCAN_xx_yy_zz": [13.7, 13.7, 13.3], "supercells": {"small": {"atoms": 64, "nearest_image_Å": 11.7}, "main": {"atoms": 216, "nearest_image_Å": 17.6, "matrix": [[3, -3, 0], [3, 3, 0], [0, 0, 3]], "k_point": [0.23, -0.23, -0.25]}, "large": {"atoms": 408, "nearest_image_Å": 24.2}}}, "run_times": ["search of many r²SCAN relaxations, four at a time, in the small cell, 9 runs (64 atoms): 1,412 to 2,804 s each on 16 vCPUs (AMD EPYC).", "r²SCAN relaxation, in the main cell, 18 runs: 7 to 18 s each on one H100.", "HSE06 band edges, in the primitive cell (4 atoms): 13 s on 32 vCPUs (AMD EPYC).", "r²SCAN band edges, in the primitive cell, 2 runs (4 atoms): 5 to 14 s each on 32 vCPUs (AMD EPYC).", "HSE06 relaxation, in the main cell, 2 runs: 20 s each on one H100.", "r²SCAN single point, in the main cell on 2×2×2 k-points, 11 runs: 12 to 23 s each on one H100.", "r²SCAN single point, in the main cell: 6 s on one H100.", "r²SCAN relaxation, in the large cell, 2 runs: 15 to 17 s each on one H100."]}